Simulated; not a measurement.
{"formula": "Ba3SrNb2O9", "space_group": "P6_3/mmc", "property": "lattice thermal conductivity", "of": {"temperature_K": 300}, "method": {"name": "harmonic phonons by finite displacements in r²SCAN", "program": "Our DFT code for the forces and phonopy 4.13 for the interpolation, with our own scripts for the force constants and sums", "known_error": "In our tests of r²SCAN, 11 of 136 crystals with a measured structure had an imaginary mode, and in 7 crystals whose lowest mode was at 20i to 73i cm⁻¹, VASP's lay within 9 cm⁻¹ of it."}, "notes": ["The remaining notes are on the crystal's structure and ground state.", "A real form can lie above another if it is made at high pressure or temperature. DFT can also misrank two forms, as r²SCAN puts rutile above anatase, and hcp Co above bcc.", "In a wide-gap oxide of Ti, V, Nb, Ta, Mo or W, the gap in r²SCAN is typically 0 to 15% below the measured edge of absorption, by our tests."], "caution": "Some of these results are doubtful; see the notes after them.", "values": {"conductivity_W_per_m_K": null}, "structure": {"cell": {"a": 6.022, "c": 15.871}, "sites": [["Ba", "2b", 0, 0, 0.25], ["Ba", "4f", "1/3", "2/3", 0.1257], ["Sr", "2a", 0, 0, 0], ["Nb", "4f", "1/3", "2/3", 0.6559], ["O", "6h", 0.5167, 0.0334, 0.25], ["O", "12k", 0.1728, 0.3456, 0.6026]], "relaxed_in": "r²SCAN", "starting_structure": "a calculated one from the Materials Project"}, "ground_state": {"method": "r²SCAN", "program": "our DFT code", "energy_above_hull_meV_per_atom": 13, "magnetic_order": "none"}, "notes_on_the_results": {"notes": ["No conductivity was calculated, since the Boltzmann equation needs every phonon to be real.", "There are imaginary modes at 4 of the 4 wavevectors that were calculated. The lowest calculated mode is 117i cm⁻¹ at Γ. It has 100% of its kinetic energy on O, and moves the atoms mostly perpendicular to c. O moves furthest. So the crystal would distort at 0 K, unless zero-point motion prevents it. Heat can make such a structure stable, which harmonic phonons can't show.", "The remaining notes are on the crystal's structure and ground state.", "The crystal lies 13 meV per atom above another structure of this formula, a measured one (COD 2020161) in space group P6_3/m."]}, "run_times": {"this_property": ["Our DFT code, r²SCAN single point (30 atoms, 32 k-points): 24 s on 4 vCPUs (AMD EPYC).", "Our DFT code, r²SCAN single point, 49 runs: from 15 s (30 atoms, 32 k-points) to 64 s (60 atoms, 16 k-points) on 16 vCPUs, summing to 28 min.", "Our DFT code, r²SCAN DFPT permittivity and Born charges with their ground state (30 atoms, 32 k-points, further k-points of its own for the field's response): 30 s on 16 vCPUs (AMD EPYC).", "phonopy, phonon spectrum and thermal properties from given force constants (30 atoms): 5 s on 4 vCPUs (AMD EPYC).", "phonopy, phonon density of states from given force constants (30 atoms): 3 s on 4 vCPUs (AMD EPYC).", "Together these used 7.7 vCPU-hours."]}}